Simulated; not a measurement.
{"formula": "SrGa2S4", "space_group": "Fddd", "property": "relaxed structure and ground state", "method": {"name": "r²SCAN", "program": "VASP 6.6.1", "in_general": "The crystal is relaxed with density functional theory in VASP, a plane-wave PAW code, using r²SCAN, a meta-GGA functional, with spin. DFT starts from a learned potential's guess (PET-MAD or PET-OMat) where that lies near the starting structure, and from the starting structure too where the guess goes far. A few collinear magnetic orders are tried wherever a moment survives, and the relaxation keeps the starting symmetry unless such an order lowers it. All this is at 0 K, for perfectly ordered crystals, without zero-point energy, spin–orbit coupling, a Hubbard U or long-range dispersion forces. VASP gives the energies, forces and stresses, and our own optimiser moves the atoms and the cell, with the stress corrected for the finite cutoff."}, "values": {"volume_Å3_per_atom": 23.71, "density_g_per_cm3": 3.55, "formation_energy_eV_per_atom": -1.377, "cohesive_energy_eV_per_atom": 4.12, "band_gap_eV": 3.26, "least_direct_gap_eV": 3.28, "magnetic_order": "none"}, "structure": {"origin_choice": 2, "cell": {"a": 12.261, "b": 20.604, "c": 21.026}, "sites": [["Sr", "8a", 0.125, 0.125, 0.125], ["Sr", "8b", 0.125, 0.125, 0.625], ["Sr", "16g", 0.125, 0.125, 0.3732], ["Ga", "32h", 0.0858, 0.3038, 0.2497], ["Ga", "32h", 0.1235, 0.2626, 0.7507], ["S", "32h", 0.0012, 0, 0.9182], ["S", "32h", 0.0014, 0.2503, 0.6685], ["S", "32h", 0.0063, 0.3451, 0.4989], ["S", "32h", 0.0149, 0.0773, 0.7511]], "relaxed_in": "r²SCAN", "starting_structure": "a calculated one from the Materials Project", "before_relaxation": {"space_group": "Fddd", "origin_choice": 2, "cell": {"a": 12.242, "b": 20.575, "c": 20.993}, "sites": [["Sr", "8a", 0.125, 0.125, 0.125], ["Sr", "8b", 0.125, 0.125, 0.625], ["Sr", "16g", 0.125, 0.125, 0.3733], ["Ga", "32h", 0.0857, 0.3034, 0.2499], ["Ga", "32h", 0.1235, 0.2628, 0.7504], ["S", "32h", 0.001, 0, 0.9179], ["S", "32h", 0.0011, 0.2503, 0.6683], ["S", "32h", 0.0061, 0.3452, 0.499], ["S", "32h", 0.0149, 0.0772, 0.751]]}}, "notes_on_the_results": {"notes": ["Relaxed SrGa₂S₄: space group Fddd, 56 atoms in the primitive cell, 23.71 Å³ per atom, 3.55 g/cm³", "Neighbours: Sr1, Sr2 and Sr3 have 8 S at 3.11 to 3.15 Å. Ga1 and Ga2 have 4 S at 2.25 to 2.30 Å [GaS₄, with angles of 96 to 123°]. S1 and S2 have 2 Ga at 2.30 Å (83 to 84° apart) and 2 Sr at 3.11 to 3.15 Å. S3 and S4 have 2 Ga at 2.25 to 2.30 Å (114° apart) and 2 Sr at 3.12 to 3.13 Å. The shortest Ga–Ga distance is 3.06 Å and Sr–Ga 3.88 Å.", "Formation energy: −1.377 eV per atom, from fcc Sr (space group Fm-3m, ferromagnetic in r²SCAN, unlike the real metal; the moments lower it by about 8 meV per atom), α-Ga (space group Cmce) and orthorhombic S₈ (space group Fddd).", "Magnetism: no moments survive from a start with parallel spins.", "Band gap (r²SCAN): 3.26 eV, indirect, from a point near k = (0, 0.78, 0) to Γ. At their nearest, the two edges' k-points lie 0.24 Å⁻¹ apart. The least direct gap is 3.28 eV, at a point near k = (0, 0.33, 0). Here k is in the reciprocal axes of the conventional cell."]}, "run_times": {"this_calculation": ["The learned potential PET-MAD, first guess at the structure, which DFT may not use (56 atoms): 9 s on 4 vCPUs (AMD EPYC).", "VASP, r²SCAN single point, 2 runs (56 atoms): 20 min (4 k-points, spin-polarised, light settings) and 25 min (16 k-points) on 16 vCPUs.", "The learned potential PET-OMat, finite-difference Hessian to precondition DFT's relaxation (56 atoms): 11 s on 4 vCPUs (AMD EPYC).", "VASP, r²SCAN relaxation (56 atoms, 4 k-points, 3 steps): 35 min on 16 vCPUs (Intel Xeon).", "VASP, r²SCAN single point with band energies (56 atoms, 2×2×2 k-mesh, bands at 71 k-points): 1.9 h on 16 vCPUs (Intel Xeon).", "Together these used 52 vCPU-hours."]}}